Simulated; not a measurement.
{"formula": "MgIn2O4", "space_group": "Imma", "property": "lattice thermal conductivity", "of": {"temperature_K": 300}, "method": {"name": "the phonons' Boltzmann equation with three-phonon, four-phonon and isotope scattering, and wave-like tunnelling between branches, on forces from r²SCAN", "program": "The DFT code, phono3py 4.13 and FourPhonon 1.3, with our own scripts for the force constants", "known_error": "In our test of r²SCAN near 300 K on 44 crystals that are bonded in three dimensions, it lay typically 13% above single crystals' measured values and 50% above polycrystals', and one in ten was off by a factor of 2."}, "notes": ["The crystal is taken as perfectly ordered, and any mixing of its elements on one kind of site, as in a solid solution, would usually lower the conductivity, and greatly if their masses differ widely.", "The conductivity is a mean over directions, for the perfect lattice as it is at 0 K, whether or not that survives to this temperature.", "The force constants were fitted to the forces in 100 randomly displaced supercells, with Born charges found by perturbation theory with r²SCAN.", "The strongest bonds set the cubic forces' share, which says little of a loosely held atom.", "The carriers' medians are weighted by the heat that each mode carries, and that of the free path needn't be the product of the other two. These medians follow whichever modes still carry the heat, so more scattering can raise them.", "Branches are counted from the lowest at each wavevector.", "The phonons' mesh has 630 wavevectors, and a listed mode's share of the heat is that of all its equivalent wavevectors together. The modes nearest Γ also stand for the longer waves that the mesh misses, so their shares, and those of the lowest frequencies, depend on the mesh.", "Tunnelling between branches is in the conductivity, and is left out of the shares of the heat and of the medians.", "The grains' walls are taken to scatter every phonon. The values by axis within one grain have the bulk crystal's tunnelling.", "An element's sites are numbered in the order in which the structure lists them.", "Wavevectors q are in the reciprocal axes of the conventional cell.", "The remaining notes are on the crystal's structure and ground state.", "The gap of an oxide of Zn, Cd, In or tetravalent Sn in r²SCAN is often half the real one."], "structure": {"cell": {"a": 6.241, "b": 6.357, "c": 8.847}, "sites": [["Mg", "4c", 0.25, 0.25, 0.25], ["In", "4a", 0, 0, 0], ["In", "4e", 0, 0.25, 0.6308], ["O", "8h", 0, 0.0241, 0.2428], ["O", "8i", 0.2358, 0.25, 0.0119]], "relaxed_in": "r²SCAN", "starting_structure": "a calculated one from the Materials Project"}, "values": {"conductivity_W_per_m_K": 20, "conductivity_by_axis_W_per_m_K": {"a": 19, "b": 22, "c": 18}, "isotopically_pure_conductivity_W_per_m_K": 20, "conductivity_in_100_nm_grains_W_per_m_K": 8.4, "conductivity_by_axis_within_one_100_nm_grain_W_per_m_K": {"a": 8.7, "b": 9.4, "c": 7.0}, "frequency_below_which_heat_is_carried_in_100_nm_grains_cm-1": {"50%": 87, "90%": 221}, "percent_of_heat_by_the_lowest_three_branches_in_100_nm_grains": 63, "lattice_thermal_diffusivity_mm2_per_s": 7.6, "isochoric_heat_capacity_MJ_per_m3_K": 2.58, "heat_carriers": {"median_free_path_nm": 160, "median_speed_km_per_s": 3.3, "median_lifetime_ps": 43, "percent_of_heat_capacity_that_carries_half_the_heat": 0.54}, "frequency_below_which_heat_is_carried_cm-1": {"50%": 59, "90%": 156}, "percent_of_heat_by_frequency_cm-1": {"0 to 25": 5, "25 to 50": 36, "50 to 75": 23, "75 to 100": 18, "100 to 125": 4, "125 to 150": 3, "150 to 175": 3, "175 to 200": 2, "200 to 225": 2, "over 225": 4}, "percent_of_heat_by_branch": {"1": 21, "2": 40, "3": 22, "4": 2, "5": 1, "6": 1, "7 to 42": 13}, "modes_that_carry_the_most_heat": [{"branch": 2, "at": "q = (0, 1/7, 0)", "equivalent_wavevectors": 2, "frequency_cm-1": 28, "speed_km_per_s": 3.7, "lifetime_ps": 360, "percent_of_heat": 3.9}, {"branch": 2, "at": "q = (1/9, 0, 0)", "equivalent_wavevectors": 2, "frequency_cm-1": 22, "speed_km_per_s": 3.6, "lifetime_ps": 510, "percent_of_heat": 3.7}, {"branch": 2, "at": "q = (0, 0, 1/5)", "equivalent_wavevectors": 2, "frequency_cm-1": 28, "speed_km_per_s": 3.6, "lifetime_ps": 350, "percent_of_heat": 3.6}, {"branch": 3, "at": "q = (0, 1/7, 0)", "equivalent_wavevectors": 2, "frequency_cm-1": 49, "speed_km_per_s": 6.4, "lifetime_ps": 110, "percent_of_heat": 3.5}, {"branch": 2, "at": "q = (1/9, 1/7, 1/5)", "equivalent_wavevectors": 8, "frequency_cm-1": 43, "speed_km_per_s": 3.5, "lifetime_ps": 120, "percent_of_heat": 3.2}, {"branch": 2, "at": "q = (1/9, 1/7, 0)", "equivalent_wavevectors": 4, "frequency_cm-1": 35, "speed_km_per_s": 3.5, "lifetime_ps": 180, "percent_of_heat": 2.8}, {"branch": 1, "at": "q = (0, 0, 1/5)", "equivalent_wavevectors": 2, "frequency_cm-1": 27, "speed_km_per_s": 3.5, "lifetime_ps": 270, "percent_of_heat": 2.5}, {"branch": 3, "at": "q = (1/9, 0, 1/5)", "equivalent_wavevectors": 4, "frequency_cm-1": 61, "speed_km_per_s": 6.1, "lifetime_ps": 55, "percent_of_heat": 2.5}], "heat_capacity_weighted_anharmonic_linewidth_percent_of_frequency": 1.3, "cubic_forces_at_classical_thermal_displacements_percent_of_harmonic": 18, "four_phonon_percent_of_heat_carrying_phonons_scattering": 3, "tunnelling_percent_of_conductivity": 1}, "ground_state": {"method": "r²SCAN", "program": "dft", "energy_above_hull_meV_per_atom": 33, "magnetic_order": "none"}, "notes_on_the_results": {"notes": ["The conductivity would be 3% higher without four-phonon scattering, and 1% lower in the relaxation-time approximation.", "Our own correction for the longest sound waves, which phono3py's mesh samples poorly, gives 16% of the conductivity.", "Tunnelling isn't calculated again for the mean values without four-phonon scattering, with one isotope of each element and in grains, but is held at 0.29 W/(m K).", "By the fitted force constants, the lowest optical mode at Γ is 111 cm⁻¹, moving the atoms mostly along c, with 82% of its kinetic energy on In (77% on In1) and 11% on O (11% on O1); and the lowest mode of the waves that double the cell, at q = (1/2, 0, 1/2), is 71 cm⁻¹, with 81% of its kinetic energy on In (50% on In1 and 31% on In2) and 16% on O.", "A separate calculation of its harmonic spectrum, by frozen waves, found no imaginary mode at its own wavevectors."]}, "run_times": {"this_property": ["Drawing of randomly displaced supercells: 2 s on 4 vCPUs (AMD EPYC).", "r²SCAN single point, 78 runs: from 9 s (56 atoms, 4 k-points) to 28 s (70 atoms, 4 k-points) on 4 vCPUs (AMD EPYC), summing to 25 min.", "r²SCAN single point, 26 runs: from 6 s (56 atoms, 2×2×2 k-mesh) to 23 s (70 atoms, 12 k-points) on 16 vCPUs (AMD EPYC), summing to 5.2 min.", "r²SCAN DFPT permittivity and Born charges with their ground state (14 atoms, 108 k-points, further k-points of its own for the field's response): 73 s on 4 vCPUs (Intel Xeon Platinum 8375C).", "phono3py and FourPhonon, phonon Boltzmann transport with three-phonon scattering and randomly sampled four-phonon processes, after a fit of force constants to given forces (14 atoms, 630 three-phonon q-points): 4.6 min on 16 vCPUs (AMD EPYC).", "Together these used 4.4 vCPU-hours."]}}